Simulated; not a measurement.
{"series": "SiClOC(CH3)(CHC(CH3)(O))* → acac* + SiCl* (acac is acetylacetonate, C5H7O2), on the clean faces of conductors", "what_changes": "the face", "about": "These values are gathered from the members' own records, and the series may have further members that aren't given here. A pair of members is compared in the methods that have both. The methods disagree on it if two put it in opposite orders, each by more than any stated margin, and it's otherwise too close to tell if one is within that margin. Signs are counted likewise. A percentage is null where the mean size is within the margin. Agreement between methods doesn't show that they're right.", "quantities": [{"quantity": "the reaction's energy, in eV", "methods_and_checks": ["Plane-wave PAW DFT. rev-vdW-DF2 made the structures and vibrations, from starts that learned potentials proposed, and r²SCAN+rVV10, optB88-vdW and RPBE are single points on those structures. optB88-vdW is close kin to rev-vdW-DF2, so their agreement shows little, and RPBE has no dispersion, so it binds large fragments too weakly. A star marks what is adsorbed. Each fragment is alone in its cell on a clean face, where a film that grows is crowded and rough. Energies are electronic, with no zero-point energy unless they say so. Against 9 binding energies of H, O and small molecules on Ru, Rh and Ir, derived from measurements, the mean absolute error was 0.33 eV (29% of the mean size) in rev-vdW-DF2, 0.49 (43%) in r²SCAN+rVV10, 0.33 (29%) in optB88-vdW and 0.29 (25%) in RPBE. In rev-vdW-DF2, all of them were too strong. RPBE's error is mostly that of NH₃ and two alkanes, which it binds too weakly or not at all. In rev-vdW-DF2, 7 differences between them of over 0.2 eV (0.61 on average) were 25% off, and 100% had the right sign. So rev-vdW-DF2 missed our pass mark (0.2 eV and 25%, with differences under 50% off and 85% right in sign). Trends between faces are barely tested. No measured case had a halogen, a precursor or a large ligand, or was on Mo or a compound."], "members": [{"member": "CoSi(100)", "rev-vdW-DF2": 0.35, "r²SCAN+rVV10": 0.42, "optB88-vdW": 0.36, "RPBE": 0.18}, {"member": "CoSi₂(110)", "rev-vdW-DF2": -0.19, "r²SCAN+rVV10": -0.41, "optB88-vdW": -0.06, "RPBE": -0.36}, {"member": "CoSi₂(111)", "rev-vdW-DF2": 0.48, "r²SCAN+rVV10": 0.39, "optB88-vdW": 0.5, "RPBE": -0.2}, {"member": "CsCl-type RuSi(110)", "rev-vdW-DF2": 0.58, "r²SCAN+rVV10": 0.55, "optB88-vdW": 0.6, "RPBE": 0.29}, {"member": "IrSi(011)", "rev-vdW-DF2": 0.76, "r²SCAN+rVV10": 0.8, "optB88-vdW": 0.95, "RPBE": 0.74}, {"member": "MnP-type RhSi(011)", "rev-vdW-DF2": 0.93, "r²SCAN+rVV10": 1.04, "optB88-vdW": 1.04, "RPBE": 0.89}, {"member": "NiSi(010)", "rev-vdW-DF2": -0.24, "r²SCAN+rVV10": -0.31, "optB88-vdW": -0.24, "RPBE": -0.46}, {"member": "NiSi(111)", "rev-vdW-DF2": -0.52, "r²SCAN+rVV10": -0.63, "optB88-vdW": -0.43, "RPBE": -0.69}, {"member": "NiSi₂(111)", "rev-vdW-DF2": 0.76, "r²SCAN+rVV10": 0.92, "optB88-vdW": 0.75, "RPBE": 0.37}, {"member": "PtSi(011)", "rev-vdW-DF2": 0.67, "r²SCAN+rVV10": 0.84, "optB88-vdW": 0.69, "RPBE": 0.47}, {"member": "ScSi(010)", "rev-vdW-DF2": -0.53, "r²SCAN+rVV10": -0.56, "optB88-vdW": -0.54, "RPBE": -0.79}], "agreement": {"margin": 0.05, "all methods but RPBE": {"on_each_member's_sign": {"agree": 11, "disagree": 0}, "on_each_pair's_order": {"agree": 50, "disagree": 3, "too_close_to_tell": 2}}, "all methods": {"on_each_member's_sign": {"agree": 10, "disagree": 1}, "on_each_pair's_order": {"agree": 49, "disagree": 5, "too_close_to_tell": 1}}, "r²SCAN+rVV10 against rev-vdW-DF2": {"on_each_member's_sign": {"agree": 11, "disagree": 0}, "on_each_pair's_order": {"agree": 50, "disagree": 0, "too_close_to_tell": 5}, "mean_difference": 0.0, "mean_absolute_difference_as_percent_of_the_mean_size": 18.3, "mean_absolute_difference_in_changes_between_members_as_percent_of_their_mean_size": 22.9}, "optB88-vdW against rev-vdW-DF2": {"on_each_member's_sign": {"agree": 11, "disagree": 0}, "on_each_pair's_order": {"agree": 52, "disagree": 0, "too_close_to_tell": 3}, "mean_difference": 0.0518, "mean_absolute_difference_as_percent_of_the_mean_size": 10.1, "mean_absolute_difference_in_changes_between_members_as_percent_of_their_mean_size": 11.8}, "RPBE against rev-vdW-DF2": {"on_each_member's_sign": {"agree": 10, "disagree": 1}, "on_each_pair's_order": {"agree": 50, "disagree": 2, "too_close_to_tell": 3}, "mean_difference": -0.237, "mean_absolute_difference_as_percent_of_the_mean_size": 43.4, "mean_absolute_difference_in_changes_between_members_as_percent_of_their_mean_size": 30.5}}}, {"quantity": "the barrier, as the rise from the reactants to the highest of them, the top and the products, in eV", "methods_and_checks": ["Plane-wave PAW DFT. rev-vdW-DF2 made the structures and vibrations, from starts that learned potentials proposed, and r²SCAN+rVV10, optB88-vdW and RPBE are single points on those structures. optB88-vdW is close kin to rev-vdW-DF2, so their agreement shows little, and RPBE has no dispersion, so it binds large fragments too weakly. A star marks what is adsorbed. Each fragment is alone in its cell on a clean face, where a film that grows is crowded and rough. Energies are electronic, with no zero-point energy unless they say so. Against 15 barriers of small molecules on Ru, Rh, Ir and NiAl, derived from measurements (three are those of functionals that match molecular beams, one of them RPBE), the mean absolute error was 0.41 eV (46% of the mean size) in rev-vdW-DF2, 0.50 (55%) in r²SCAN+rVV10, 0.35 (39%) in optB88-vdW and 0.16 (18%) in RPBE. On average rev-vdW-DF2 put the 7 from the gas 0.56 eV (77%) too low, the 5 splittings on the surface 0.29 eV (31%) too low and the 3 recombinations 0.28 eV (22%) too high. In rev-vdW-DF2, 29 differences between them of over 0.2 eV (0.87 on average) were 58% off, and 86% had the right sign. So rev-vdW-DF2 missed our pass mark (0.2 eV and 25%, with differences under 50% off and 85% right in sign). RPBE met it. Trends between faces are barely tested. No measured case had a halogen, a precursor or a large ligand, or was on Mo or a silicide."], "members": [{"member": "CoSi(100)", "note": "On a rigid slab the saddle has no imaginary mode, so its lowest one is left out of the rates.", "rev-vdW-DF2": 0.61, "r²SCAN+rVV10": 0.58, "optB88-vdW": 0.63, "RPBE": 0.4}, {"member": "CoSi₂(110)", "rev-vdW-DF2": 0.77, "r²SCAN+rVV10": 0.75, "optB88-vdW": 0.81, "RPBE": 0.81}, {"member": "CoSi₂(111)", "rev-vdW-DF2": 1.1, "r²SCAN+rVV10": 1.27, "optB88-vdW": 1.01, "RPBE": 1.01}, {"member": "CsCl-type RuSi(110)", "note": "In DFT a rough band between a minimum of the reactants and one of the products showed no saddle above both, so the top is the highest minimum on it.", "rev-vdW-DF2": 0.65, "r²SCAN+rVV10": 0.69, "optB88-vdW": 0.68, "RPBE": 0.71}, {"member": "IrSi(011)", "rev-vdW-DF2": 1.25, "r²SCAN+rVV10": 1.46, "optB88-vdW": 1.2, "RPBE": 0.97}, {"member": "MnP-type RhSi(011)", "rev-vdW-DF2": 1.35, "r²SCAN+rVV10": 1.56, "optB88-vdW": 1.34, "RPBE": 1.1}, {"member": "NiSi(010)", "rev-vdW-DF2": 0.41, "r²SCAN+rVV10": 0.47, "optB88-vdW": 0.31, "RPBE": 0.23}, {"member": "NiSi(111)", "rev-vdW-DF2": 0.59, "r²SCAN+rVV10": 0.69, "optB88-vdW": 0.62, "RPBE": 0.4}, {"member": "NiSi₂(111)", "rev-vdW-DF2": 1.24, "r²SCAN+rVV10": 1.36, "optB88-vdW": 1.22, "RPBE": 1.0}, {"member": "PtSi(011)", "rev-vdW-DF2": 1.69, "r²SCAN+rVV10": 1.88, "optB88-vdW": 1.67, "RPBE": 1.19}, {"member": "ScSi(010)", "note": "On the lowest proposed path DFT couldn't converge this step's saddle, so the barrier is only an estimate, which may be too high or too low. Further bonds part past its top. ", "rev-vdW-DF2": 0.0, "r²SCAN+rVV10": 0.0, "optB88-vdW": 0.0, "RPBE": 0.0}], "agreement": {"margin": 0.05, "all methods but RPBE": {"on_each_member's_sign": {"agree": 10, "disagree": 0, "too_close_to_tell": 1}, "on_each_pair's_order": {"agree": 51, "disagree": 0, "too_close_to_tell": 4}}, "all methods": {"on_each_member's_sign": {"agree": 10, "disagree": 0, "too_close_to_tell": 1}, "on_each_pair's_order": {"agree": 49, "disagree": 0, "too_close_to_tell": 6}}, "r²SCAN+rVV10 against rev-vdW-DF2": {"on_each_member's_sign": {"agree": 10, "disagree": 0, "too_close_to_tell": 1}, "on_each_pair's_order": {"agree": 51, "disagree": 0, "too_close_to_tell": 4}, "mean_difference": 0.0955, "mean_absolute_difference_as_percent_of_the_mean_size": 11.9, "mean_absolute_difference_in_changes_between_members_as_percent_of_their_mean_size": 18.9}, "optB88-vdW against rev-vdW-DF2": {"on_each_member's_sign": {"agree": 10, "disagree": 0, "too_close_to_tell": 1}, "on_each_pair's_order": {"agree": 52, "disagree": 0, "too_close_to_tell": 3}, "mean_difference": -0.0155, "mean_absolute_difference_as_percent_of_the_mean_size": 4.2, "mean_absolute_difference_in_changes_between_members_as_percent_of_their_mean_size": 9.6}, "RPBE against rev-vdW-DF2": {"on_each_member's_sign": {"agree": 10, "disagree": 0, "too_close_to_tell": 1}, "on_each_pair's_order": {"agree": 50, "disagree": 0, "too_close_to_tell": 5}, "mean_difference": -0.167, "mean_absolute_difference_as_percent_of_the_mean_size": 21.1, "mean_absolute_difference_in_changes_between_members_as_percent_of_their_mean_size": 32.5}}}]}